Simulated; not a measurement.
{"property": "capture of carriers at a defect's level", "host": "silicon", "formula": "Si", "space_group": "Fd-3m", "defect": "Zn on a site of Si next to an interstitial F", "symbol": "Zn_Si–F_i", "level": "(+1/0)", "series": ["Capture at the levels of Zn_Si–F_i in silicon", "Capture at the (+1/0) level of Zn_Si in silicon, alone and with a neighbouring defect", "Capture at the (+1/0) level of F_i in silicon, alone and with a neighbouring defect"], "method": "Every value is calculated by DFT, and not measured, in our plane-wave PAW DFT code. Each is under its method's name: the screened hybrid HSE06; DD-r²SCAN, which is r²SCAN with a share of 1/ε∞ = 0.089 of unscreened exact exchange; the middle-range hybrid HISS; or plain r²SCAN, whose gap is too narrow. The cell has 216 sites, on r²SCAN's lattice, with a shifted 2×2×2 k-mesh and smooth cutoffs centred on 510 eV (HSE06 and HISS) and 570 eV (DD-r²SCAN and r²SCAN). Each charge's start came from a search of many sites, shapes and spins in r²SCAN and HSE06, on an earlier build. HSE06 relaxed those starts. To find two states that a downhill path joins, one charge's structure is then given the other charge and relaxed. Each method relaxed both states at those spins, and followed each along the line through the minima, with closed shells kept unpolarised. Lower electronic states were searched for at both minima's structures, and not at the other points. The points take a looser SCF tolerance than the default, which moved a test's energy by under 0.2 meV. Where the carrier leaves its orbital on the defect, the difference of the two curves is extended as a straight line. Levels have Kumagai and Oba's correction (Phys. Rev. B 89, 195205), and count from that method's own band edges. Cross-sections follow Alkauskas, Yan and Van de Walle (Phys. Rev. B 90, 075202), on each method's anharmonic curves. All take HSE06's electron–phonon coupling with the bands within 26 meV of the edge, uncorrected for the cell's charge, and a point charge's Sommerfeld factor at HSE06's harmonic mean mass. That analysis is by our own code. There is no spin–orbit coupling, dispersion term, vibrational entropy or narrowing of the gap by vibrations.", "lab_check": {"result": "This kind missed most of the marks that were set before it was compared with measurements. Only its levels passed. The figures are HSE06's, mostly for Si, Ge and GaN, and no gate oxide or silicon nitride was checked.", "levels": "Passed in HSE06 and DD-r²SCAN, and missed in the other two. 55 of 57 were found, and missed by 0.13 eV on average (10% of the gap), and by up to 0.67. DD-r²SCAN's missed by 0.13, HISS's by 0.18 and r²SCAN's by 0.28. Differences within a host missed by 0.14 eV, which is 90% of their mean size, though those over 0.2 eV had the right sign in 93% of pairs. The only three in oxides (Ga₂O₃ and ZnO) were all about 0.4 eV too shallow (34 to 71% of their depth). HSE06's gaps of GaN and AlN are 8% too narrow, and the other hybrids' 5 to 16% too wide. Oxides' gaps may be further off.", "relaxation_energies": "Missed. 20 were too large by 0.17 eV on average (53% of the measured mean), as an offset and not a factor, and the other hybrids' were larger still. In GaN about 0.07 eV of that comes from how the measured ones are defined. Changes within a host were good to 28%, and those over 0.1 eV had the right sign in 96% of pairs. Ten phonon energies were 37% too low, largely as they leave out the ions beyond the cell.", "light": "Missed. All 16 energies were too low, by 0.45 eV on average (17%; DD-r²SCAN's missed by 12% and HISS's by 11%) and by up to 1.3 in ZnO, though changes over 0.2 eV within a host all had the right sign. Ten widths in GaN were within 11% on average, but their order was unreliable.", "cross_sections": "Missed badly. 30 of 44 got a value. The 16 that release under three times their relaxation energy were off by a median factor of 10, and by up to 10⁵. The other 14 were off by a median factor of about 6,000, and by up to 10¹⁰ or more, nearly all too low, as were all 7 at attractive centres.", "barriers": "Missed. The cross-sections' own had a value for only 11, which missed by 0.02 eV on average, or as much as their size. Of the 16 classical barriers on the curves, 8 were under 0.1 eV, and the rest were 0.12 to 2.3 eV. So a high barrier or a small cross-section here doesn't show that the real capture is slow."}, "known_error": "A random sample, of 69 levels of 25 defects, was repeated in HSE06 in a cell about twice as large, at one k-point. In gaps over 2 eV the levels moved by 0.3% of the gap on average, the relaxation energies by 1.5% of their mean and the barriers by 5% of theirs. In narrower gaps those were 1.3%, 7% and 27%, the last mostly in a few cases. Cross-sections typically moved under twofold, but at worst by over 10⁵ (in Ge). By the later, fuller set of those repeats, about one in nine distances between the minima, and one in seven Huang–Rhys factors, moved by 10% or more. Searching 26 crossings in all coordinates changed their barriers by about 20% of their mean, and lowered 5 by over 0.1 eV. In a small cell, VASP's HSE06 repeated 172 sums of the two relaxation energies to 0.3% of their mean in the wider gaps, and to 0.5% in the narrower. In one more it ended in another electronic state, and was 55% higher. A barrier that rests on an extended curve is rough. Searching 61 defects again, with three times the random moves, found a lower state at 7 of their 183 stable charges (4%).", "definitions": "Q is the mass-weighted distance along the straight line from the higher charge's minimum (x = 0) to the lower's (x = 1). A charge's relaxation energy is its energy at the other's structure above its own minimum. Its phonon energy is from the cell's curvature along Q about that minimum, and its Huang–Rhys factor counts the phonons in its relaxation. A barrier on the curves is the least classical energy at which the two states meet, with the carrier at its band's edge. Tunnelling or a crossing off the line can make a real activation energy far lower, and a repulsive centre's field adds to it. Marcus's is (released − λ)²/4λ, for the mean relaxation energy λ, where the two are within twofold. A capture is inverted if it releases more than the final charge's relaxation energy. Light's energies are vertical ones, between the level and that band's edge. They're given where they lie in the gap and both charges keep the carrier on the defect, and don't show that it glows. A width is at half height, for a Gaussian. It takes one vibration along the line for all those in the cell, and so is narrower than they would give wherever soft and stiff ones both take part. A cross-section is for direct capture by many phonons alone, into one final structure, and is the coefficient over √(3kT/m), with the density-of-states mass. It leaves out capture through excited or hydrogen-like states, other vibrations, Auger capture and light, so a real one can be far larger. The carrier is taken to be in its band, though many oxides trap holes by themselves. A host's atom between the sites, with an empty site beside it, has sometimes just swung aside by about 1 Å, with its bonds whole. A small v is a vacancy.", "notes_with_values_in_HSE06_unless_they_name_another_method": ["Some of these results are doubtful; see the notes after them."], "band_gap_eV": {"HSE06": 1.14, "DD-r²SCAN": 1.15, "HISS": 1.42, "r²SCAN": 0.77}, "level_above_valence_band_eV": {"HSE06": 0.05, "DD-r²SCAN": 0.03, "HISS": 0.14, "r²SCAN": -0.1}, "distance_between_the_minima_u½Å": {"HSE06": 3.05, "DD-r²SCAN": 3.0, "HISS": 3.23, "r²SCAN": 2.77}, "longest_move_of_an_atom_Å": {"HSE06": 0.48, "DD-r²SCAN": 0.49, "HISS": 0.5, "r²SCAN": 0.47}, "states": [{"charge": 1, "net_spin_μB": 2, "structure_in_HSE06": "One Zn lies 0.95 Å from a 4-fold site of Si, with 1 F at 2.10 Å and 3 Si at 2.43 Å. One F lies between the sites, with 1 Si at 1.64 Å and 1 Zn at 2.10 Å. Those two atoms are 2.10 Å apart.", "relaxation_is_a_rough_one_from_an_extended_curve_in": "HSE06, DD-r²SCAN and r²SCAN", "relaxation_energy_eV": {"HSE06": 0.15, "DD-r²SCAN": 0.13, "HISS": 0.19, "r²SCAN": 0.05}, "phonon_energy_meV": {"HSE06": 13, "DD-r²SCAN": 13, "HISS": 14, "r²SCAN": 11}, "Huang_Rhys_factor": {"HSE06": 11.0, "DD-r²SCAN": 10.0, "HISS": 14.0, "r²SCAN": 4.4}}, {"charge": 0, "net_spin_μB": 1, "structure_in_HSE06": "One Zn lies 0.79 Å from a 4-fold site of Si, with 1 F at 2.07 Å and 3 Si at 2.32 to 2.52 Å. One F lies between the sites, with 1 Si at 1.64 Å and 1 Zn at 2.07 Å. Those two atoms are 2.07 Å apart.", "relaxation_energy_eV": {"HSE06": 0.19, "DD-r²SCAN": 0.17, "HISS": 0.24, "r²SCAN": 0.08}, "phonon_energy_meV": {"HSE06": 15, "DD-r²SCAN": 15, "HISS": 16, "r²SCAN": 14}, "Huang_Rhys_factor": {"HSE06": 12.0, "DD-r²SCAN": 11.0, "HISS": 15.0, "r²SCAN": 6.1}}], "electron_capture": {"reaction": "Zn_Si–F_i(+1) + e⁻ → Zn_Si–F_i(0)", "centre": "attractive", "energy_released_eV": {"HSE06": 1.09, "DD-r²SCAN": 1.12, "HISS": 1.28, "r²SCAN": 0.88}, "barrier_rests_on_an_extended_curve_in": "HSE06, DD-r²SCAN, HISS and r²SCAN", "barrier_on_the_curves_eV": {"HSE06": 2.36, "DD-r²SCAN": "over 2.5", "HISS": 2.35, "r²SCAN": "over 1.9"}, "Marcus's_barrier_eV": {"HSE06": 1.25, "DD-r²SCAN": 1.61, "HISS": 1.3, "r²SCAN": 2.46}, "emitted_light_eV": {"HSE06": 0.9, "DD-r²SCAN": 0.95, "HISS": 1.04}, "its_width_at_0_K_eV": {"HSE06": 0.11, "HISS": 0.13}, "doubts_on_the_cross_section": "In HSE06 the capture releases over three times its relaxation energy, where one vibration gives far too little, and other routes usually take over. An attractive centre often captures much faster through its hydrogen-like states.", "direct_multiphonon_cross_section_at_300_K_cm²": {"HSE06": "under 1e-24", "DD-r²SCAN": "under 1e-24", "HISS": "under 1e-24"}, "in_HSE06": {"coupling_eV_per_u½Å": 0.011, "coupling_taken_at": "Zn_Si–F_i(+1)", "Sommerfeld_factor_at_300_K": 7.4}}, "hole_capture": {"reaction": "Zn_Si–F_i(0) + h⁺ → Zn_Si–F_i(+1)", "centre": "neutral", "energy_released_eV": {"HSE06": 0.05, "DD-r²SCAN": 0.03, "HISS": 0.14, "r²SCAN": -0.1}, "barrier_rests_on_an_extended_curve_in": "DD-r²SCAN", "barrier_on_the_curves_eV": {"HSE06": 0.02, "DD-r²SCAN": 0.03, "HISS": 0.01, "r²SCAN": 0.11}, "Marcus's_barrier_eV": {"HSE06": 0.02, "DD-r²SCAN": 0.02, "HISS": 0.01, "r²SCAN": 0.11}, "absorbed_light_that_frees_the_carrier_eV": {"HSE06": 0.24, "DD-r²SCAN": 0.19, "HISS": 0.38}, "direct_multiphonon_cross_section_at_300_K_cm²": {"HSE06": 1.4e-14, "DD-r²SCAN": 1.1e-14, "HISS": 4.2e-14}, "its_range_among_the_hybrids_in_decades": 0.6, "in_HSE06": {"coupling_eV_per_u½Å": 0.022, "coupling_taken_at": "Zn_Si–F_i(+1)", "Sommerfeld_factor_at_300_K": 1.0, "coefficient_at_300_K_cm³_per_s": 2.2e-07, "cross_section_cm²": {"150 K": 1.4e-14, "450 K": 1.2e-14}, "its_activation_energy_near_300_K_eV": -0.01}}, "agreement_between_methods": {"the_level_lies": {"in the gap's lower half": "HSE06, DD-r²SCAN and HISS", "outside the gap": "r²SCAN"}, "the_lower_barrier_on_the_curves_is": {"the hole's": "HSE06, DD-r²SCAN and HISS"}, "the_electron's_capture_is": {"inverted": "HSE06, DD-r²SCAN, HISS and r²SCAN"}, "the_hole's_capture_is": {"not inverted": "HSE06, DD-r²SCAN, HISS and r²SCAN"}, "range_of_λ_among_the_hybrids_as_percent_of_its_mean": 39}, "atoms_in_HSE06": {"orbital_that_takes_the_carrier": "By Löwdin's projections at x = 0.5 and one k-point, which can make like atoms differ, it has 22% on Si3 (mostly p) and 22% on Si2 (mostly p), and 15% on the half of the atoms that is furthest from the defect.", "bonds_and_near_distances_that_change_most_Å_from_+1_to_0": ["Si3–Zn1 2.431 → 2.321", "Si2–Zn1 2.431 → 2.321", "Si4–Zn1 2.432 → 2.520", "Si5–Si8 2.335 → 2.361", "Si6–Si9 2.365 → 2.343", "Si7–Si10 2.365 → 2.343"], "columns": "atom | place at x = 0, in Å from the defect's middle | move to x = 1, in Å | moments at x = 0 and 1, in μB", "nearest_atoms": ["F1 | -0.60 -0.61 -0.60 | 0.16 -0.42 0.16 | 0.02 0.02", "Zn1 | 0.60 0.61 0.60 | -0.14 0.00 -0.14 | 0.26 0.14", "Si1 | -1.55 -1.55 -1.55 | 0.02 -0.07 0.02 | 0.00 0.00", "Si2 | 1.58 1.59 -1.39 | -0.01 -0.09 0.03 | 0.24 0.04", "Si3 | -1.39 1.59 1.58 | 0.03 -0.09 -0.01 | 0.24 0.04", "Si4 | 1.59 -1.39 1.58 | -0.01 0.03 -0.01 | 0.24 0.31", "Si5 | -2.75 0.04 -2.75 | 0.07 0.02 0.07 | 0.00 0.00", "Si6 | -2.67 0.04 2.79 | -0.03 0.02 0.02 | 0.03 0.00", "Si7 | 2.79 0.04 -2.67 | 0.02 0.02 -0.03 | 0.03 0.00", "Si8 | -4.09 -1.33 -4.09 | 0.05 0.01 0.05 | 0.00 0.00", "Si9 | -4.03 1.42 4.15 | -0.02 0.00 0.02 | 0.03 0.00", "Si10 | 4.15 1.42 -4.04 | 0.02 0.00 -0.02 | 0.03 0.00"]}, "curves_in_HSE06": {"columns": "x | Q in u½Å | the cell's energy in eV above its own minimum, of Zn_Si–F_i(+1) | of Zn_Si–F_i(0). Brackets mark a point that the curve leaves out, as one charge's electrons are changing their state there or before it, and a dash one that wasn't obtained.", "points": ["-2.52 | -7.70 | 2.335 | –", "-1.89 | -5.78 | 1.265 | –", "-1.26 | -3.85 | 0.503 | –", "-0.63 | -1.93 | 0.103 | (0.319)", "0.00 | 0.00 | 0.000 | 0.185", "0.25 | 0.76 | 0.011 | 0.108", "0.50 | 1.53 | 0.041 | 0.051", "0.75 | 2.29 | 0.086 | 0.014", "1.00 | 3.05 | (0.147) | 0.000", "1.63 | 4.98 | (0.379) | 0.125", "2.26 | 6.90 | (0.868) | 0.589", "2.87 | 8.76 | – | 1.390", "3.50 | 10.69 | – | 2.505"]}, "host_crystal": {"primitive_cell_Å": ["0.0000 2.7221 -2.7221", "-2.7221 -2.7221 0.0000", "0.0000 2.7221 2.7221"], "supercell_matrix": [[-3, -6, -3], [-3, 0, 3], [-3, 0, -3]], "nearest_image_Å": 16.3, "means_over_directions_in_HSE06": {"optical_permittivity": 11.22, "static_permittivity": 11.2}, "masses_of_one_band_and_valley_in_HSE06": {"electron": {"density_of_states": 0.32, "harmonic_mean": 0.26}, "hole": {"density_of_states": 0.57, "harmonic_mean": 0.22}}}, "notes_on_the_results": {"notes_with_values_in_HSE06_unless_they_name_another_method": ["Zn_Si–F_i(+1) has parallel spins that are shared among several atoms, which a hybrid's single determinant may favour too much.", "In DD-r²SCAN the carrier changes its orbital on the defect between the minima. The curves keep to one orbital, so barriers beyond that change are less sure.", "In r²SCAN the level lies outside the gap, so one of the two charges would give up its carrier to a band.", "In r²SCAN a second electron changes its orbital between the two states, so a real capture probably passes through an excited state."]}, "run_times": ["HSE06 relaxation and search for lower electronic states in our DFT code, 3 runs (217 atoms): 68 to 110 s each on one H100.", "HSE06 in our DFT code: both charges' relaxations, the points of both curves, and the searches for lower electronic states (217 atoms): 734 s on one H100.", "HSE06 relaxation of the perfect supercell, and band edges in the primitive cell, in our DFT code (216 atoms): 22 s on one H200.", "HSE06 electron–phonon couplings with the band edges in our DFT code (217 atoms): 842 s on one H100.", "DD-r²SCAN in our DFT code: both charges' relaxations, the points of both curves, and the searches for lower electronic states (217 atoms): 1,565 s on one H100.", "DD-r²SCAN relaxation of the perfect supercell, and band edges in the primitive cell, in our DFT code (216 atoms): 26 s on one H200.", "HISS in our DFT code: both charges' relaxations, the points of both curves, and the searches for lower electronic states (217 atoms): 805 s on one H100.", "HISS relaxation of the perfect supercell, and band edges in the primitive cell, in our DFT code (216 atoms): 36 s on one H200.", "r²SCAN in our DFT code: both charges' relaxations, the points of both curves, and the searches for lower electronic states (217 atoms): 7,174 s on 32 vCPUs (AMD EPYC 9755).", "r²SCAN relaxation of the perfect supercell, and band edges in the primitive cell, in our DFT code (216 atoms): 57 s on 32 vCPUs (AMD EPYC)."]}